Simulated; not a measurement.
{"formula": "Mg2SiS4", "space_group": "Pnma", "property": "elastic stiffness", "method": {"name": "r²SCAN, from the stresses under strains of about 1% with the atoms relaxed, at 0 K", "program": "dft", "known_error": "In our tests of r²SCAN on semiconductors and insulators without moments, the bulk modulus was typically 6% from the measured one (167 crystals), and the shear modulus 4%, mostly too high (57)."}, "notes": ["The constants are the independent ones, in Voigt's notation, with x along a and y in the plane of a and b.", "The first three moduli are a polycrystal's, as Hill's means of Reuss's and Voigt's bounds, and they give the sound speeds and the Debye temperature. The hydrostatic bulk modulus is a single crystal's, in the limit of zero pressure. The minimum conductivity is Cahill's estimate of what vibrations alone would carry in the same solid fully disordered, at high temperature, and isn't the crystal's.", "An elastically stable crystal can still have unstable vibrations.", "The remaining notes are on the crystal's structure and ground state.", "The gap in r²SCAN is typically 20 to 30% too narrow, by our tests."], "structure": {"cell": {"a": 12.722, "b": 7.434, "c": 5.926}, "sites": [["Mg", "4a", 0, 0, 0], ["Mg", "4c", 0.2312, 0.25, 0.4927], ["Si", "4c", 0.4105, 0.25, 0.9059], ["S", "4c", 0.065, 0.25, 0.739], ["S", "4c", 0.4078, 0.25, 0.2611], ["S", "8d", 0.1661, 0.5242, 0.2533]], "relaxed_in": "r²SCAN", "starting_structure": "a calculated one from the Materials Project"}, "values": {"bulk_modulus_GPa": 59.9, "shear_modulus_GPa": 33.5, "young_modulus_GPa": 84.7, "poisson_ratio": 0.26, "elastically_stable": true, "elastic_constants_GPa": {"C11": 94.1, "C12": 39.2, "C13": 32.8, "C22": 94.5, "C23": 33.0, "C33": 148, "C44": 33.0, "C55": 30.6, "C66": 30.5}, "density_g_per_cm3": 2.43, "hydrostatic_bulk_modulus_GPa": 59.1, "bulk_modulus_bounds_GPa": [59.1, 60.7], "shear_modulus_bounds_GPa": [32.7, 34.3], "universal_anisotropy_index": 0.27, "bulk_over_shear_modulus": 1.79, "young_moduli_along_x_y_z_GPa": [75.2, 75.4, 132], "linear_compressibilities_along_x_y_z_per_TPa": [6.57, 6.51, 3.85], "longitudinal_sound_speed_km_per_s": 6.56, "transverse_sound_speed_km_per_s": 3.71, "mean_sound_speed_km_per_s": 4.13, "debye_temperature_K": 453, "minimum_lattice_thermal_conductivity_W_per_m_K": 1.1}, "ground_state": {"method": "r²SCAN", "program": "dft", "energy_above_hull_meV_per_atom": 0, "magnetic_order": "none"}, "run_times": {"this_property": ["r²SCAN relaxation in a fixed cell for the elastic constants, 7 runs (28 atoms, 36 k-points): from 14 s to 22 s (both of those: 5 steps) on 16 vCPUs, summing to 2.1 min."]}}